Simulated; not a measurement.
{"formula": "Rb2AgScI6", "space_group": "Fm-3m", "property": "relaxed structure and formation energy", "method": {"name": "r²SCAN+rVV10", "program": "our DFT code"}, "notes": ["A learned potential took the relaxation's first steps, and DFT finished it. No distortion of lower symmetry was looked for, except any that an order of spins or orbitals brings, so the crystal may be unstable against one.", "The values with spin–orbit coupling rest on a further run, with no atom moved. All the others leave it out. In our tests on six compounds, our DFT code and VASP differed by 0.01 eV per atom on average in the coupling's effect on the formation energy.", "The hull is built from a list of measured and predicted phases of these elements, in the same method. Most of those were relaxed by a learned potential and then loosely by DFT, which in a few left the potential's cell as it was.", "In our tests the cohesive energies of 22 transition metals missed by 0.4 eV per atom on average, and a compound carries its elements' errors in proportion.", "The formation energy is relative to bcc Rb, fcc Ag, hcp Sc (ferromagnetic in r²SCAN+rVV10, unlike the real metal; the moments lower that metal by about 40 meV per Sc atom) and solid I₂.", "Our list of phases has no other structure of this formula, so none was compared.", "The relaxed crystal is itself among the listed phases, one from the Materials Project.", "r²SCAN+rVV10 puts Cu's and Ag's filled d levels too high, so such a compound's gap is typically 1 to 2 eV too narrow, and can close.", "With spin–orbit coupling a gap in r²SCAN+rVV10 is usually too narrow, so it needn't be nearer the real one than the gap without."], "values": {"formation_energy_eV_per_atom": -1.287, "energy_above_hull_meV_per_atom": 41, "cohesive_energy_eV_per_atom": 3.06, "band_gap_eV": 2.47, "gap_is_direct": false, "least_direct_gap_eV": 2.54, "density_g_per_cm3": 4.53, "volume_Å3_per_atom": 39.8, "magnetic_order": "none", "formation_energy_with_spin_orbit_eV_per_atom": -1.271, "band_gap_with_spin_orbit_eV": 2.24, "least_direct_gap_with_spin_orbit_eV": 2.34, "dimensions_of_bonding": 3, "is_polar": false, "nearest_neighbours_Å": {"Sc–I": 2.87, "Ag–I": 2.97, "Rb–I": 4.13}, "neighbours": {"Rb": "12 I at 4.13 Å [RbI₁₂ cuboctahedron]", "Ag": "6 I at 2.97 Å [AgI₆ octahedron]", "Sc": "6 I at 2.87 Å [ScI₆ octahedron]", "I": "1 Sc at 2.87 Å, 1 Ag at 2.97 Å (Sc–I–Ag 180°) and 4 Rb at 4.13 Å"}, "lowest_mixture_of_other_formulas": [{"formula": "Rb3ScI6", "space_group": "P4_2/m", "share_of_atoms": 0.667, "formation_energy_eV_per_atom": -1.623, "structure_is_by_analogy": true}, {"formula": "AgI", "space_group": "P6_3mc", "share_of_atoms": 0.2, "formation_energy_eV_per_atom": -0.269, "structure_is_from": "the Materials Project"}, {"formula": "ScI3", "space_group": "R-3", "share_of_atoms": 0.133, "formation_energy_eV_per_atom": -1.437, "structure_is_by_analogy": true}], "energy_above_that_mixture_meV_per_atom": 41}, "structure": {"cell": {"a": 11.677}, "sites": [["Rb", "8c", 0.25, 0.25, 0.25], ["Ag", "4a", 0, 0, 0], ["Sc", "4b", 0.5, 0.5, 0.5], ["I", "24e", 0.2542, 0, 0]], "relaxed_in": "r²SCAN+rVV10", "before_relaxation": {"source": "a calculated one from the Open Quantum Materials Database", "space_group": "Fm-3m", "cell": {"a": 11.83}, "sites": [["Rb", "8c", 0.25, 0.25, 0.25], ["Ag", "4a", 0, 0, 0], ["Sc", "4b", 0.5, 0.5, 0.5], ["I", "24e", 0.2549, 0, 0]]}}, "notes_on_the_results": {"notes": ["Through its 6 I, Ag shares corners with 6 Sc. Through its 6 I, Sc shares corners with 6 Ag. That count leaves out Rb.", "No moments survive from a start with parallel spins.", "The band gap is indirect, from L to X. The least direct gap lies at X."], "on_the_method": {"known_error": "On compounds with a large volume per atom in our tests, it missed measured formation enthalpies by 0.06 eV per atom and volumes by 1.7% on average. Its competing phases and elements may have used any of our builds. Put on one zero, their energies agreed within 0.13 meV per atom in nine of ten, but about one magnetic run in fifty ended in another state."}}, "run_times": {"relaxation_and_ground_state": ["The learned potential PET-MAD, first guess at the structure, which DFT may not use (10 atoms): 11 s on 4 vCPUs (AMD EPYC).", "Our DFT code, r²SCAN+rVV10 single point, 2 runs (10 atoms): 11 s (16 k-points) and 17 s (3×3×3 k-mesh, spin-polarised) on 4 vCPUs (Intel Xeon).", "Our DFT code, r²SCAN+rVV10 relaxation (10 atoms, 3×3×3 k-mesh, 5 steps): 17 s on 4 vCPUs (Intel Xeon).", "Our DFT code, r²SCAN+rVV10 relaxation (10 atoms, 5×5×5 k-mesh, 2 steps): 4 s on 16 vCPUs (Intel Xeon).", "Our DFT code, r²SCAN+rVV10 single point with band energies, 2 runs (10 atoms, 3×3×3 k-mesh): 18 s (bands at 22 k-points) and 19 s (bands at 21 k-points) on 4 vCPUs (Intel Xeon).", "Our DFT code, r²SCAN+rVV10+SOC single point with band energies, 2 runs (10 atoms, 16 k-points): 7 s (bands at 8 k-points) and 10 s (with a search for the band edges over many further k-points) on 16 vCPUs.", "Together these used 12 vCPU-minutes."]}}